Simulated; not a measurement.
{"formula": "Hf7As4", "space_group": "C2/m", "property": "magnetic moments under pressure", "method": {"name": "r²SCAN, from cells of slightly less and more volume with the shape and atoms relaxed, at 0 K", "program": "dft", "known_error": "In our tests of r²SCAN on three strongly magnetic metals, the net moment's fall with pressure was within 12% of the measured one in two of them, but three times too small in YFe₂, and in 29 crystals whose d ln m/d ln V was 1 or more, another meta-GGA found no magnetic order in half, and typically differed by a factor of two in the rest."}, "notes": ["The values leave out spin–orbit coupling."], "caution": "The crystal's structure or ground state is in some doubt; see the notes after the results.", "values": {"log_moment_slope_with_log_volume": 1.26, "hydrostatic_bulk_modulus_GPa": 144}, "structure": {"cell": {"a": 16.13, "b": 3.593, "c": 14.987, "beta": 104.15}, "sites": [["Hf", "2a", 0, 0, 0], ["Hf", "2d", 0, 0.5, 0.5], ["Hf", "4i", 0.0011, 0, 0.6675], ["Hf", "4i", 0.1797, 0, 0.5433], ["Hf", "4i", 0.1973, 0, 0.3096], ["Hf", "4i", 0.2065, 0, 0.7972], ["Hf", "4i", 0.3366, 0, 0.0311], ["Hf", "4i", 0.4296, 0, 0.8304], ["As", "4i", 0.0631, 0, 0.851], ["As", "4i", 0.1769, 0, 0.1093], ["As", "4i", 0.3717, 0, 0.3382], ["As", "4i", 0.3731, 0, 0.5984]], "relaxed_in": "r²SCAN", "starting_structure": "a calculated one from the Materials Project"}, "ground_state": {"method": "r²SCAN", "program": "dft", "energy_above_hull_meV_per_atom": 5, "magnetic_order": "ferromagnetic", "kind_of_order_is_decided_in_this_method": false}, "notes_on_the_results": {"notes": ["With 2% less and more volume (steps of 0.02 in ln V), and the shape and atoms relaxed, in the same magnetic order, the pressure changes by +3.01 and −2.77 GPa, which is a bulk modulus of 144 GPa. Each 1% of volume changes a by 0.31%, b by 0.32% and c by 0.37%, and the angles too.", "The integral of the spin density's size, which is 0.06 μB per atom, changes by −2.67% when squeezed and by +2.36% when stretched, so d ln m/d ln V is 1.26. The net moment changes by −0.012 and +0.010 μB per formula unit.", "The remaining notes are on the crystal's structure and ground state.", "The magnetic order is undecided, since a rougher run with opposed spins, which are slight within the atomic spheres, ended near or below parallel spins and wasn't followed up. DFT often gives a metal weak moments that the real one lacks, so this one's may not be real."]}, "run_times": {"this_property": ["r²SCAN relaxation in a fixed cell, 9 runs (22 atoms, 225 k-points, spin-polarised): from 2.1 min (3 steps) to 8.7 min (4 steps) on 16 vCPUs, summing to 53 min."]}}